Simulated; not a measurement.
{"formula": "SrAuIn", "space_group": "Pnma", "property": "phonon spectrum", "method": {"name": "harmonic phonons by finite displacements in r²SCAN", "program": "The DFT code for the forces and phonopy 4.13 for the interpolation, with our own scripts for the force constants and sums", "known_error": "In our tests on crystals that r²SCAN makes metals without moments, the entropy at 298 K was typically 2% from the measured one and at worst 13% too low (13 crystals), the highest optical frequency at Γ, without any longitudinal shift, typically 4% and at worst 14% (14), and the zone's boundary wasn't tested."}, "notes": ["The force constants are from frozen waves at 9 distinct wavevectors, on a superlattice that is at least 18 Å across.", "The electrons are smeared by 0.15 eV, which weakens any anomaly that comes from the Fermi surface.", "The sums over the modes are given whether or not the crystal survives to each temperature, and leave out anharmonicity, thermal expansion and the electrons' part.", "The k-points can move a metal's low modes far: in our tests a denser mesh raised one by half in one metal, and made a large imaginary one real in another.", "An instability that the Fermi surface causes between the calculated wavevectors could be missed, as could a weak one to a uniform strain.", "The Debye temperature is that of a Debye spectrum with the same mean frequency, and can lie far from the usual one, which rests on the sound waves.", "The dispersion's lines are in the reciprocal axes of the conventional cell, and run from Γ up to the wave that doubles the primitive cell. A point with * is interpolated, which is least sure for the lowest branches, and can make a real mode imaginary.", "Wavevectors q are in the reciprocal axes of the conventional cell.", "The values leave out spin–orbit coupling."], "structure": {"cell": {"a": 7.728, "b": 4.798, "c": 8.504}, "sites": [["Sr", "4c", 0.0256, 0.25, 0.1831], ["Au", "4c", 0.2834, 0.25, 0.884], ["In", "4c", 0.1548, 0.25, 0.5663]], "relaxed_in": "r²SCAN", "starting_structure": "a calculated one from the Materials Project"}, "values": {"has_imaginary_modes": false, "highest_frequency_cm-1": 146, "optical_frequencies_at_gamma_cm-1": [35, 51, 54, 55, 56, 59, 62, 69, 71, 82, 82, 83, 90, 92, 92, 93, 93, 93, 96, 104, 104, 111, 115, 117, 119, 121, 122, 124, 127, 134, 137, 138, 145], "frequencies_at_zone_boundary_cm-1": {"q = (0, 0, 1/2)": [26, 26, 38, 38, 53, 53, 55, 55, 58, 58, 66, 66, 80, 80, 83, 83, 85, 85, 96, 96, 99, 99, 102, 102, 112, 112, 112, 112, 121, 121, 130, 130, 135, 135, 142, 142], "q = (1/2, 0, 0)": [26, 26, 32, 32, 54, 54, 55, 55, 61, 61, 70, 70, 80, 80, 87, 87, 90, 90, 95, 95, 97, 97, 98, 98, 115, 115, 119, 119, 121, 121, 131, 131, 131, 131, 139, 139], "q = (0, 1/2, 1/2)": [36, 36, 49, 49, 60, 60, 60, 60, 68, 68, 74, 74, 74, 74, 77, 77, 84, 84, 87, 87, 93, 93, 101, 101, 109, 109, 123, 123, 128, 128, 134, 134, 140, 140, 141, 141], "q = (0, 1/2, 0)": [39, 39, 50, 50, 55, 55, 61, 61, 68, 68, 68, 68, 75, 75, 83, 83, 87, 87, 92, 92, 96, 96, 101, 101, 105, 105, 116, 116, 119, 119, 138, 138, 142, 142, 144, 144], "q = (1/2, 0, 1/2)": [40, 40, 43, 43, 45, 45, 48, 48, 61, 61, 68, 68, 84, 84, 85, 85, 90, 90, 98, 98, 99, 99, 101, 101, 108, 108, 119, 119, 120, 120, 126, 126, 131, 131, 144, 144], "q = (1/2, 1/2, 0)": [45, 45, 45, 45, 60, 60, 60, 60, 68, 68, 68, 68, 77, 77, 77, 77, 86, 86, 86, 86, 106, 106, 106, 106, 109, 109, 109, 109, 126, 126, 126, 126, 144, 144, 144, 144], "q = (1/2, 1/2, 1/2)": [46, 46, 46, 46, 59, 59, 59, 59, 69, 69, 69, 69, 78, 78, 78, 78, 85, 85, 85, 85, 97, 97, 97, 97, 120, 120, 120, 120, 130, 130, 130, 130, 139, 139, 139, 139]}, "dispersion_cm-1": {"(ζ, 0, 0)": {"ζ = 0": [0, 0, 0, 35, 51, 54, 55, 56, 59, 62, 69, 71, 82, 82, 83, 90, 92, 92, 93, 93, 93, 96, 104, 104, 111, 115, 117, 119, 121, 122, 124, 127, 134, 137, 138, 145], "ζ = 1/4*": [14, 16, 31, 36, 45, 54, 55, 56, 57, 67, 68, 71, 78, 85, 85, 86, 92, 92, 92, 95, 96, 98, 100, 102, 113, 115, 116, 119, 122, 124, 124, 129, 132, 136, 137, 144], "ζ = 1/2": [26, 26, 32, 32, 54, 54, 55, 55, 61, 61, 70, 70, 80, 80, 87, 87, 90, 90, 95, 95, 97, 97, 98, 98, 115, 115, 119, 119, 121, 121, 131, 131, 131, 131, 139, 139]}, "(0, ζ, 0)": {"ζ = 0": [0, 0, 0, 35, 51, 54, 55, 56, 59, 62, 69, 71, 82, 82, 83, 90, 92, 92, 93, 93, 93, 96, 104, 104, 111, 115, 117, 119, 121, 122, 124, 127, 134, 137, 138, 145], "ζ = 1/4*": [25, 34, 36, 50, 52, 55, 58, 58, 60, 61, 67, 71, 81, 82, 83, 84, 87, 89, 90, 92, 94, 94, 99, 107, 109, 112, 112, 114, 121, 128, 132, 134, 138, 139, 140, 145], "ζ = 1/2": [39, 39, 50, 50, 55, 55, 61, 61, 68, 68, 68, 68, 75, 75, 83, 83, 87, 87, 92, 92, 96, 96, 101, 101, 105, 105, 116, 116, 119, 119, 138, 138, 142, 142, 144, 144]}, "(0, 0, ζ)": {"ζ = 0": [0, 0, 0, 35, 51, 54, 55, 56, 59, 62, 69, 71, 82, 82, 83, 90, 92, 92, 93, 93, 93, 96, 104, 104, 111, 115, 117, 119, 121, 122, 124, 127, 134, 137, 138, 145], "ζ = 1/4*": [13, 20, 27, 36, 49, 52, 53, 55, 63, 64, 66, 69, 79, 80, 83, 86, 88, 91, 94, 96, 97, 97, 103, 104, 111, 112, 115, 116, 118, 123, 126, 131, 133, 136, 141, 144], "ζ = 1/2": [26, 26, 38, 38, 53, 53, 55, 55, 58, 58, 66, 66, 80, 80, 83, 83, 85, 85, 96, 96, 99, 99, 102, 102, 112, 112, 112, 112, 121, 121, 130, 130, 135, 135, 142, 142]}}, "density_of_states": {"bin_width_cm-1": 10, "percent_of_modes": [0, 0, 1, 4, 6, 9, 11, 6, 13, 11, 8, 8, 8, 9, 6]}, "mean_frequency_cm-1": 90, "mean_frequency_by_element_cm-1": {"Sr": 104, "Au": 67, "In": 100}, "debye_temperature_of_the_mean_frequency_K": 173, "widest_gap_cm-1": 0, "zero_point_energy_meV_per_atom": 16.7, "vibrational_free_energy_meV_per_atom": {"50 K": 15, "100 K": 7, "200 K": -25, "298 K": -70, "600 K": -249, "1000 K": -548}, "vibrational_entropy_J_per_K_mol_atoms": {"50 K": 9.4, "100 K": 22.3, "200 K": 38.2, "298 K": 47.9, "600 K": 65.2, "1000 K": 77.9}, "isochoric_heat_capacity_J_per_K_mol_atoms": {"50 K": 14.8, "100 K": 21.5, "200 K": 24.0, "298 K": 24.5, "600 K": 24.8, "1000 K": 24.9}, "isochoric_specific_heat_at_298_K_J_per_g_K": 0.184, "mean_on_site_force_constant_N_per_m": {"Sr": 59, "Au": 58, "In": 74}, "rms_displacement_along_one_axis_at_298_K_Å": {"Sr": 0.112, "Au": 0.114, "In": 0.108}, "rms_displacement_along_one_axis_at_0_K_Å": {"Sr": 0.046, "Au": 0.038, "In": 0.042}, "rms_displacement_by_axis_at_298_K_Å": {"Sr": {"a": 0.11, "b": 0.111, "c": 0.114}, "Au": {"a": 0.116, "b": 0.108, "c": 0.119}, "In": {"a": 0.115, "b": 0.105, "c": 0.104}}}, "ground_state": {"method": "r²SCAN", "program": "dft", "energy_above_hull_meV_per_atom": 0, "magnetic_order": "none"}, "notes_on_the_results": {"notes": ["The zone's boundary is listed only where a wave doubles the cell. The softest mode there has 53% of its kinetic energy on Au, 28% on In and 20% on Sr, and moves the atoms mostly along a.", "The spectrum has no gap wider than 6 cm⁻¹."]}, "run_times": {"this_property": ["r²SCAN single point, 69 runs: from 20 s (12 atoms, 432 k-points) to 9.9 min (48 atoms, 108 k-points) on 16 vCPUs, summing to 3.5 h.", "phonopy, phonon spectrum and thermal properties from given force constants (12 atoms): 2 s on 4 vCPUs (AMD EPYC).", "phonopy, phonon density of states from given force constants (12 atoms): 1 s on 4 vCPUs (AMD EPYC).", "phonopy, phonon dispersion from given force constants (12 atoms): 1 s on 4 vCPUs (AMD EPYC).", "Together these used 57 vCPU-hours."]}}